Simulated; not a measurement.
{"defect": "a dangling bond on C, backed by three Si", "passivant": "H", "place": "0.9 Å into the 4H-SiC from interface 2, the C face, (000-1), of 4H-SiC under SiO₂", "stack": "SiO₂ on the polar faces of 4H-SiC (model 4)", "series": ["H on the dangling bonds in a stack of SiO₂ on the polar faces of 4H-SiC (model 4)"], "model": "The clean cell has 280 atoms and is 11.1 × 11.1 Å in the plane. It repeats 15 Å of 4H-SiC and 11 Å of amorphous SiO₂, with no vacuum. In the plane the 4H-SiC has r²SCAN's lattice constant (a = 3.078 Å). The film is one small, fully bonded network of about 2.3 g/cm³, which stands in for the glass. Interface 1 has 11 Si–O bonds to the film, with one C adatom on a hollow between three Si (the H3 site) and one C atom on a Si site of the top plane. Interface 2 has six C–Si and three C–O bonds to the film. The cell is one of 48 networks that were annealed by switching bonds under a model of springs, with eight H atoms on chosen sorts of site. The learned potential PET-MAD relaxed the lowest, and r²SCAN chose among eight for a low energy, a clean gap, a small field in the channel and a usual density. The cell was aged until 47 anneals and pushes with PET-MAD proposed nothing that r²SCAN put 0.01 eV lower. r²SCAN then relaxed its atoms and its period. A real interface has many local structures, and this is only one.", "method": "Plane-wave PAW DFT in our DFT code, with waves that fade out about a cutoff of 510 eV and end at 561, the one k-point (¼, ¼, ¼) and 0.01 eV of Gaussian smearing. The meta-GGA r²SCAN and the screened hybrid HSE06 each relaxed all the atoms, at a fixed lattice. The learned potential PET-MAD, which knows no charge, relaxed 11 starts of the bare defect and 13 with the passivant, and proposed their forms. Rough neutral single points, and then the relaxed states' orbitals, suggested which charges could be stable with the Fermi level between about -1.6 and 4.7 eV on HSE06's scale below. No charge past ±4 was tried, nor past ±2 in a cell that differs from the clean one only by an O atom or an added H. r²SCAN relaxed the likeliest forms, and any that were built by rule, with the charge +1, 0 or −1 when bare and 0 with the passivant. In each charge that the passivated one held, it also relaxed any new form among the lowest two that another learned potential found from those forms and 32 or more distortions. HSE06 relaxed the lowest of them, and further starts. Each charge's lowest state was then solved again with a free spin and a search for lower electronic states. A charge counts only if it stays at the defect, and its periodic images are removed by this study's own solution of Komsa and Pasquarello's model for layered dielectrics. The single points are only of the charges that HSE06 holds. So small a cell can't show a shallow level. A layer's band edges are calculated apart, in the same functional on a k-mesh, and lined up by the potential at its inner atoms. They are the bulk material's, and lack a thin layer's confinement, though a monolayer's are those of the lone sheet. A crystal's have r²SCAN's shift from spin–orbit coupling, which nothing else has, and a glass's lie in the tails of its bands. No energy has vibrations or temperature.", "known_errors": "Against 10 measured activation energies of H₂'s reaction with dangling bonds and of the H's loss, with zero-point terms, HSE06 was 0.35 eV off on average (16% of their size). That missed our marks, but beat predicting no change between like cases. The others' mean misses were: HISS 0.36 eV (17%), r²SCAN 0.39 eV (18%). At the Si and Ge of a channel, its barriers counted from H₂ in the gas were on average 0.33 eV too low (21%), and its energies to free an H atom 0.48 eV too high (18%). Some of the measured barriers count from H₂ dissolved in the oxide, which could move that first error by 0.1 eV (6%) either way. Those are all in Si, SiGe, SiC or SiO₂, and no other material's, passivant's or step's energy was checked. r²SCAN's anharmonic X–H stretches were on average 2.6% from 12 measured ones, some of them on free surfaces. That failed our check, as it did no better between like cases than predicting no change. Against 10 measured levels of dangling bonds at Si and SiC under SiO₂, HSE06 was 0.58 eV off on average (28% of the gap). That failed our check, as it did no better between like cases than predicting no change. On Si its +1/0 levels were on average 0.31 eV too low (28%), and its 0/−1 levels 0.13 eV too high (12%). On SiC those of a C adatom over a second-layer C, which may not be the measured centre, were 2.01 eV too high (62%). On the hollow site, which was tried afterwards, its +1/0 level was 0.43 eV too low (13%), and its 0/−1 level 0.92 eV too high (28%). Against 46 measured levels of main-group defects in bulk crystals, placed in the middle of such stacks' channels, HSE06 gave a value for 43, and was 0.13 eV off on average (7% of the gap). That missed our marks, but beat predicting no change between like cases. Against 24 measured levels of transition metals placed likewise, HSE06 was 0.18 eV off on average (13% of the gap). That passed our check. Against 9 measured levels in insulators, which are less surely assigned, HSE06 gave a value for 7, and was 0.54 eV off on average (8% of the insulator's calculated gap), mostly too low. That missed our marks, but beat predicting no change between like cases. Against 36 measured valence offsets at insulators, HSE06 was 0.73 eV off on average (36% of their size), mostly too low. That missed our marks, but beat predicting no change between like cases. HSE06's isotropic hyperfine couplings were a median of 22% from 9 measured ones. That missed our marks, but beat predicting no change between like cases. This stack's HSE06 barrier for holes from 4H-SiC into amorphous SiO₂, at its (0001) face, is 0.30 eV (11%) under the median of 4 laboratories' measurements, which span 1.1 eV. This stack's HSE06 barrier for electrons from the valence edge of 4H-SiC into amorphous SiO₂, at its (0001) face, is 1.05 eV (18%) under one laboratory's measurement. A 4×4 k-mesh moved r²SCAN's formation energies of seven defects by up to 0.03 eV (about 1%) in a stack on Si that is 12 Å wide, and a Si vacancy's by 0.18 eV (about 5%) in one of 11 Å. The search for forms had one round unless the method says two, and it can miss a lower one, above all in a glass. After one round, a harder search put some charge over 0.1 eV lower in r²SCAN in 18 of 70 random defects, by 0.55 eV on average (19% of those formation energies) and up to 1.3. After two, a third round did so in 8 of 50 others, by 0.47 eV on average (23% of those formation energies) and up to 1.0. A state with fewer than two unpaired electrons had our DFT code's light search for lower electronic states, and its standard one lowered none of 180 such states. In 139 defects, VASP's r²SCAN levels on the same structures differed by 0.02 eV on average (0.8% of the first layer's HSE06 gap). In 73 cases drawn at random, a wider search from another seed found a passivated form over 0.1 eV lower in r²SCAN for 21, by up to 3.44 eV (74% of its binding energy). In 69 cases, VASP's r²SCAN binding energy on the same structures differed by 0.03 eV on average (0.5%).", "notes": ["The passivated site is the clean stack's own, which was built round this H.", "In each charge the search preferred forms in which the passivant stays as a cap on that atom. One with other bonds can be lower.", "The lone interstitial: In HSE06's charge +1 it brings the new bonds C103–H281 and Si115–H281. In HSE06's charge −1 it brings the new bonds Si112–H281, Si114–H281, Si115–H281 and Si145–H281.", "Bare: At a level outside the gap of 4H-SiC, one of the two charges would in time give its carrier to those bands. It stays at the defect here, since this thin cell's gap is wider or its own atoms hold it.", "With the passivant: No other charge was run, as no form had an orbital at the defect that could take one in that range. This cell can't show a shallow level.", "The interstitial H that some binding energies count from isn't at the named place in every charge. In HSE06 its charge −1 lies 5.1 Å into the 4H-SiC."], "conventions": "Edges, levels and orbitals count from each functional's own valence edge of 4H-SiC, where that layer comes nearest to the bare defect, though a lone interstitial inside that layer counts from the edge at its own place. A built-in field makes that edge vary with depth, which moves any energy that changes the charge. A binding energy is what it takes to remove the passivant, and a reaction energy is negative where passivation gives energy off. An energy at an edge or at mid-gap has the Fermi level there in 4H-SiC, and each defect in its lowest held charge. Atoms keep their numbers in the clean stack, added ones follow those, and z runs across the layers. Each near atom is at its periodic image nearest the defect, so a bond may cross the cell's edge. An IAO charge is an atom's charge in our DFT code's intrinsic atomic orbitals.", "band_edges_eV": {"HSE06": {"4H-SiC": {"valence": 0.0, "conduction": 3.13}, "amorphous SiO₂": {"valence": -2.49, "conduction": 4.98}}, "HISS": {"4H-SiC": {"valence": 0.0, "conduction": 3.67}, "amorphous SiO₂": {"valence": -2.86, "conduction": 5.68}}, "TASK": {"4H-SiC": {"valence": 0.0, "conduction": 2.96}, "amorphous SiO₂": {"valence": -2.3, "conduction": 6.2}}, "r²SCAN": {"4H-SiC": {"valence": 0.0, "conduction": 2.6}, "amorphous SiO₂": {"valence": -2.04, "conduction": 4.32}}, "G₀W₀ from HSE06, in the bulk crystal, on HSE06's scale, with no like correction to the defect's levels": {"known_error": "G₀W₀'s edges aren't shown to be better than the hybrids'. It has no vertex terms or vibrations, its gap of Si is 1.41 eV, or 26% over the 1.12 measured at room temperature, and a start from r²SCAN made seven crystals' gaps 6 to 15% narrower.", "4H-SiC": {"valence": -0.68, "conduction": 3.01}}}, "binding_energy_eV": {"against a free H atom": {"with both in charge 0": {"HSE06": 4.37, "HISS": 4.4, "r²SCAN": 4.32}, "at the valence edge": {"HSE06": 4.37, "HISS": 4.4, "r²SCAN": 4.32}, "at mid-gap": {"HSE06": 4.37, "HISS": 4.4, "r²SCAN": 4.32}, "at the conduction edge": {"HSE06": 2.94, "HISS": 2.84, "r²SCAN": 3.04}}, "against interstitial H, as found at one place 7.2 Å into the 4H-SiC": {"at the valence edge, where HSE06 gives that the charge +1": {"HSE06": 2.76, "r²SCAN": 3.06}, "at mid-gap, where HSE06 gives that the charge +1": {"HSE06": 4.33, "r²SCAN": 4.36}, "at the conduction edge, where HSE06 gives that the charge −1": {"HSE06": 1.73, "r²SCAN": 1.89}}}, "reaction_energy_at_mid-gap_eV": {"exchanging atoms with H₂ molecules": {"HSE06": -2.11, "HISS": -2.14, "r²SCAN": -1.99}}, "effect on the gap of 4H-SiC": {"bare, it has a deep level in the gap; with the passivant, it is neutral across the gap": ["HSE06", "HISS", "r²SCAN"]}, "lowest_held_charges_as_the_Fermi_level_rises_through_that_gap": {"bare": {"HSE06": ["0", "−1"], "HISS": ["0", "−1"], "TASK": ["0", "−1"], "r²SCAN": ["0", "−1"]}, "passivated": {"HSE06": ["0"], "HISS": ["0"], "r²SCAN": ["0"]}}, "charge_transition_levels_eV": {"bare": {"+1/0": {"HSE06": -0.22, "HISS": -0.18, "TASK": -0.38}, "0/−1": {"HSE06": 1.7, "HISS": 2.11, "TASK": 1.3, "r²SCAN": 1.31}}, "passivated": "No deep level was found."}, "agreement_of_the_functionals": {"spread_of_the_binding_energy_at_mid-gap": "0.08 eV, or 2% of HSE06's binding energy", "all_give_the_reaction_with_the_elements_one_sign": true, "all_give_one_effect_on_the_gap": true}, "bare_at_mid-gap_in_HSE06": [{"charge": "0", "net_spin_moment_mu_B": 1, "atoms": [{"atom": "C3", "bonds_angstrom": {"Si29": 1.842, "Si28": 1.844, "Si21": 1.849}, "bond_angles_degrees": [113.8, 115.8, 116.6], "iao_charge": -0.83, "iao_charge_in_the_clean_stack": -1.0}], "largest_move_of_a_host_atom_angstrom": {"within 5 Å": 0.15, "beyond": 0.09}, "hirshfeld_spins": {"C3": 0.59}, "hyperfine_couplings_MHz": [{"atom": "C3", "isotope": "C-13", "isotropic": 101.6, "principal_values": [37.4, 37.5, 229.9]}, {"atom": "Si21", "isotope": "Si-29", "isotropic": 32.2, "principal_values": [30.9, 31.6, 34.2]}, {"atom": "Si29", "isotope": "Si-29", "isotropic": 31.9, "principal_values": [30.8, 31.1, 33.7]}, {"atom": "Si28", "isotope": "Si-29", "isotropic": 31.5, "principal_values": [30.3, 30.7, 33.4]}], "localised_orbitals": [{"eV": 2.13, "spin": "down", "filling": 0.0, "share_on_the_near_atoms": 0.85, "largest_shares": {"C3": 0.54}}], "included_correction_for_periodic_images_eV": 0.0}], "passivated_in_HSE06": [{"charge": "0", "net_spin_moment_mu_B": 0, "atoms": [{"atom": "C3", "bonds_angstrom": {"H187": 1.094, "Si28": 1.864, "Si29": 1.867, "Si21": 1.878}, "bond_angles_degrees": [107.1, 107.4, 107.5, 110.3, 111.5, 112.8], "iao_charge": -1.0, "iao_charge_in_the_clean_stack": -1.0}, {"atom": "H187", "bonds_angstrom": {"C3": 1.094}, "iao_charge": 0.2, "iao_charge_in_the_clean_stack": 0.2}], "distances_across_the_defect_angstrom": {"C3–H187": 1.09}, "largest_move_of_a_host_atom_angstrom": {"within 5 Å": 0.01, "beyond": 0.01}, "included_correction_for_periodic_images_eV": 0.0, "near_atoms_angstrom": {"H187": [0.0, -0.01, -0.55], "C3": [0.0, 0.01, 0.55], "Si28": [-0.46, -1.71, 1.12], "Si29": [-1.29, 1.24, 1.09], "Si21": [1.72, 0.51, 1.09], "O270": [0.58, 1.66, -1.88], "C15": [-0.84, 2.94, 0.33], "C10": [-2.17, -2.15, 0.43], "C2": [0.8, -2.95, 0.5], "C5": [2.99, -0.74, 0.56], "H188": [3.02, -0.73, -0.53], "C13": [-3.01, 0.75, 0.58], "O228": [1.73, -1.9, -1.97], "O238": [-0.73, -2.54, -1.95], "Si193": [-0.47, 2.87, -1.54], "C36": [1.71, 0.52, 3.0], "C44": [-1.29, 1.25, 3.0], "C43": [-0.45, -1.72, 3.02], "Si48": [-0.01, 0.02, 3.63]}}], "hydrogen's_vibrations_in_r²SCAN": {"charge": "0", "stretches_with_only_that_bond's_atoms_moving_per_cm": [{"bond": "C3–H187", "length_angstrom": 1.095, "with_H": {"harmonic": 3049, "anharmonic_fundamental": 2931}, "with_D": {"harmonic": 2239, "anharmonic_fundamental": 2174}}], "harmonic_modes_of_its_H_with_all_other_atoms_held_per_cm": [917, 945, 2944], "their_zero_point_energy_eV": {"H": 0.298, "D": 0.211}}, "run_times": ["r²SCAN relaxation in our DFT code, 20 runs (280 to 281 atoms): 35 to 183 s each on 16 vCPUs (AMD EPYC).", "search of the defect's forms with the learned potential PET-MAD, 4 runs (279 to 281 atoms): 207 to 665 s each on 16 vCPUs (AMD EPYC, Intel Xeon).", "r²SCAN single point with a search for lower states in our DFT code, 4 runs (280 to 281 atoms): 85 to 129 s each on 16 vCPUs (AMD EPYC).", "r²SCAN rough single points on the proposed forms in our DFT code, 10 runs (279 to 281 atoms): 32 to 167 s each on 16 vCPUs (AMD EPYC, Intel Xeon).", "r²SCAN relaxation in our DFT code, 6 runs (279 to 280 atoms): 11 to 25 s each on one H100.", "r²SCAN single point with a search for lower states in our DFT code, 5 runs (279 to 280 atoms): 11 to 31 s each on one H100.", "HSE06 relaxation in our DFT code, 7 runs (280 to 281 atoms): 176 to 930 s each on 16 vCPUs (AMD EPYC).", "HSE06 single point with a search for lower states in our DFT code, 4 runs (280 to 281 atoms): 32 to 41 s each on one H200.", "HSE06 relaxation in our DFT code, 5 runs (279 to 281 atoms): 16 to 31 s each on one H100.", "HSE06 single point with a search for lower states in our DFT code, 4 runs (279 to 280 atoms): 31 to 36 s each on one H100.", "HISS single point with a search for lower states in our DFT code, 4 runs (279 to 280 atoms): 44 to 67 s each on one H100.", "HISS single point with a search for lower states in our DFT code (280 atoms): 51 s on one H200.", "TASK single point with a search for lower states in our DFT code, 3 runs (279 atoms): 12 to 24 s each on one H100.", "TASK single point with a search for lower states in our DFT code (280 atoms): 117 s on 16 vCPUs (AMD EPYC).", "relaxations with a learned potential, and not DFT, 7 runs (280 to 281 atoms): 3 to 11 s each on one shared H100.", "r²SCAN displacements of hydrogen in our DFT code (280 atoms): 526 s on 16 vCPUs (AMD EPYC 9755)."]}